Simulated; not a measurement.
{"series": "elimination from an adsorbed fragment, as the site's atoms change (reaction: Ge₂H₅* → GeH* + GeH₄(g); crystal: Si; face: (001)-2×1; cover of the other sites: H; site: the two atoms of one dimer)", "what_changes": "the site's atoms", "about": "These values are gathered from the members' own records, and the series may have further members that aren't given here. A pair of members is compared in the methods that have both. The methods disagree on it if two put it in opposite orders, each by more than any stated margin, and it's otherwise too close to tell if one is within that margin. Signs are counted likewise. A percentage is null where the mean size is within the margin. Agreement between methods doesn't show that they're right.", "quantities": [{"quantity": "the largest rise on the whole way from the reactants to the products, any desorption included, in eV", "methods_and_checks": ["Plane-wave PAW DFT on slabs in the DFT code, with no zero-point terms. A learned potential proposed the structures, r²SCAN+rVV10 converged them, and any other method is a single point on those. This sort of step hasn't been checked against measurements. Where 17 of our saddles' energies from the gas were set against experiments, mostly for small molecules on silicon and metals, r²SCAN+rVV10 was off by 0.38 eV on average (70% of their mean size), and too low in 16. On the same structures the error was 0.30 eV (55%) in rev-vdW-DF2, 0.28 eV (51%) in RPBE. RPBE has no dispersion term, so can put a state that dispersion binds, as it does a large adsorbed molecule, far too high. The methods' agreement is therefore also counted without it. A value “on a cluster” is a hybrid's on the slab, corrected to the named method on a cluster that is cut from it, and so isn't independent of that hybrid's."], "members": [{"member": "at the two atoms of one dimer (Ge–Ge₂H₅ and Ge–H)", "r²SCAN+rVV10": 1.66, "CCSD(T) on a cluster": 1.74, "HSE06-D3(BJ)": 1.74, "rev-vdW-DF2": 1.41, "RPBE": 1.55, "ωB97M-V": 1.71}, {"member": "at the two atoms of one dimer (Si–Ge₂H₅ and Si–H)", "note": "Its own record lists a doubt.", "r²SCAN+rVV10": 1.71, "CCSD(T) on a cluster": 1.79, "HSE06-D3(BJ)": 1.79, "rev-vdW-DF2": 1.48, "RPBE": 1.55, "ωB97M-V": 1.74}], "agreement": {"margin": 0.03, "all methods but CCSD(T) on a cluster and RPBE": {"on_each_member's_sign": {"agree": 2, "disagree": 0}, "on_each_pair's_order": {"agree": 0, "disagree": 0, "too_close_to_tell": 1}}, "all methods": {"on_each_member's_sign": {"agree": 2, "disagree": 0}, "on_each_pair's_order": {"agree": 0, "disagree": 0, "too_close_to_tell": 1}}, "HSE06-D3(BJ) against r²SCAN+rVV10": {"on_each_member's_sign": {"agree": 2, "disagree": 0}, "on_each_pair's_order": {"agree": 1, "disagree": 0}, "mean_difference": 0.08, "mean_absolute_difference_as_percent_of_the_mean_size": 4.7, "mean_absolute_difference_in_changes_between_members_as_percent_of_their_mean_size": 0.0}, "rev-vdW-DF2 against r²SCAN+rVV10": {"on_each_member's_sign": {"agree": 2, "disagree": 0}, "on_each_pair's_order": {"agree": 1, "disagree": 0}, "mean_difference": -0.24, "mean_absolute_difference_as_percent_of_the_mean_size": 14.2, "mean_absolute_difference_in_changes_between_members_as_percent_of_their_mean_size": 40.0}, "ωB97M-V against r²SCAN+rVV10": {"on_each_member's_sign": {"agree": 2, "disagree": 0}, "on_each_pair's_order": {"agree": 0, "disagree": 0, "too_close_to_tell": 1}, "mean_difference": 0.04, "mean_absolute_difference_as_percent_of_the_mean_size": 2.4, "mean_absolute_difference_in_changes_between_members_as_percent_of_their_mean_size": 40.0}, "CCSD(T) on a cluster against r²SCAN+rVV10": {"on_each_member's_sign": {"agree": 2, "disagree": 0}, "on_each_pair's_order": {"agree": 1, "disagree": 0}, "mean_difference": 0.08, "mean_absolute_difference_as_percent_of_the_mean_size": 4.7, "mean_absolute_difference_in_changes_between_members_as_percent_of_their_mean_size": 0.0}, "RPBE against r²SCAN+rVV10": {"on_each_member's_sign": {"agree": 2, "disagree": 0}, "on_each_pair's_order": {"agree": 0, "disagree": 0, "too_close_to_tell": 1}, "mean_difference": -0.135, "mean_absolute_difference_as_percent_of_the_mean_size": 8.0, "mean_absolute_difference_in_changes_between_members_as_percent_of_their_mean_size": 100.0}}}, {"quantity": "the reaction energy, in eV", "methods_and_checks": ["Plane-wave PAW DFT on slabs in the DFT code, with no zero-point terms. A learned potential proposed the structures, r²SCAN+rVV10 converged them, and any other method is a single point on those. This sort of step hasn't been checked against measurements. Where 17 of our saddles' energies from the gas were set against experiments, mostly for small molecules on silicon and metals, r²SCAN+rVV10 was off by 0.38 eV on average (70% of their mean size), and too low in 16. On the same structures the error was 0.30 eV (55%) in rev-vdW-DF2, 0.28 eV (51%) in RPBE. RPBE has no dispersion term, so can put a state that dispersion binds, as it does a large adsorbed molecule, far too high. The methods' agreement is therefore also counted without it. A value “on a cluster” is a hybrid's on the slab, corrected to the named method on a cluster that is cut from it, and so isn't independent of that hybrid's."], "members": [{"member": "at the two atoms of one dimer (Ge–Ge₂H₅ and Ge–H)", "r²SCAN+rVV10": 1.63, "CCSD(T) on a cluster": 1.68, "HSE06-D3(BJ)": 1.67, "rev-vdW-DF2": 1.38, "RPBE": 1.26, "ωB97M-V": 1.64}, {"member": "at the two atoms of one dimer (Si–Ge₂H₅ and Si–H)", "note": "Its own record lists a doubt.", "r²SCAN+rVV10": 1.69, "CCSD(T) on a cluster": 1.73, "HSE06-D3(BJ)": 1.72, "rev-vdW-DF2": 1.46, "RPBE": 1.32, "ωB97M-V": 1.67}], "agreement": {"margin": 0.03, "all methods but CCSD(T) on a cluster and RPBE": {"on_each_member's_sign": {"agree": 2, "disagree": 0}, "on_each_pair's_order": {"agree": 0, "disagree": 0, "too_close_to_tell": 1}}, "all methods": {"on_each_member's_sign": {"agree": 2, "disagree": 0}, "on_each_pair's_order": {"agree": 0, "disagree": 0, "too_close_to_tell": 1}}, "HSE06-D3(BJ) against r²SCAN+rVV10": {"on_each_member's_sign": {"agree": 2, "disagree": 0}, "on_each_pair's_order": {"agree": 1, "disagree": 0}, "mean_difference": 0.035, "mean_absolute_difference_as_percent_of_the_mean_size": 2.1, "mean_absolute_difference_in_changes_between_members_as_percent_of_their_mean_size": 16.7}, "rev-vdW-DF2 against r²SCAN+rVV10": {"on_each_member's_sign": {"agree": 2, "disagree": 0}, "on_each_pair's_order": {"agree": 1, "disagree": 0}, "mean_difference": -0.24, "mean_absolute_difference_as_percent_of_the_mean_size": 14.5, "mean_absolute_difference_in_changes_between_members_as_percent_of_their_mean_size": 33.3}, "ωB97M-V against r²SCAN+rVV10": {"on_each_member's_sign": {"agree": 2, "disagree": 0}, "on_each_pair's_order": {"agree": 0, "disagree": 0, "too_close_to_tell": 1}, "mean_difference": -0.005, "mean_absolute_difference_as_percent_of_the_mean_size": 0.9, "mean_absolute_difference_in_changes_between_members_as_percent_of_their_mean_size": 50.0}, "CCSD(T) on a cluster against r²SCAN+rVV10": {"on_each_member's_sign": {"agree": 2, "disagree": 0}, "on_each_pair's_order": {"agree": 1, "disagree": 0}, "mean_difference": 0.045, "mean_absolute_difference_as_percent_of_the_mean_size": 2.7, "mean_absolute_difference_in_changes_between_members_as_percent_of_their_mean_size": 16.7}, "RPBE against r²SCAN+rVV10": {"on_each_member's_sign": {"agree": 2, "disagree": 0}, "on_each_pair's_order": {"agree": 1, "disagree": 0}, "mean_difference": -0.37, "mean_absolute_difference_as_percent_of_the_mean_size": 22.3, "mean_absolute_difference_in_changes_between_members_as_percent_of_their_mean_size": 0.0}}}]}